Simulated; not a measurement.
{"formula": "TlAgPuBr6", "space_group": "P-31c", "property": "magnetic ground state among collinear orders", "method": {"name": "r²SCAN+U (U = 1 eV on Pu)", "program": "dft", "known_error": "Our tests don't give its error for the magnetic order of a compound of Np or Pu, and it can choose the wrong order, or give one to a crystal that really has none."}, "notes": ["The moments are spins alone, and a site's is that within a sphere whose radius is about 0.4 of its atom's shortest bond.", "The values with spin–orbit coupling rest on a further run, with no atom moved and the spins started along c. All the others leave it out. A small change in an actinide's spin doesn't show that the coupling matters little.", "The moments on plutonium are the spins alone, without the orbital moment, which opposes the spin and is usually as large or larger. The real moments on plutonium, and their order, may be quite different, or they may vanish. With five 5f electrons plutonium's real moment is about 1 μB at most, and with six it is zero, so a larger spin here doesn't mean a larger real moment.", "The ground state's two gaps alone don't show whether spin–orbit coupling has inverted the bands."], "caution": "Some of these results are doubtful; see the notes after them.", "structure": {"cell": {"a": 7.136, "c": 14.889}, "sites": [["Tl", "2b", 0, 0, 0], ["Ag", "2c", "1/3", "2/3", 0.25], ["Pu", "2d", "2/3", "1/3", 0.25], ["Br", "12i", 0.0114, 0.3664, 0.638]], "relaxed_in": "r²SCAN+U (U = 1 eV on Pu)", "starting_structure": "a calculated one from the Alexandria database"}, "values": {"magnetic_order": "ferromagnetic", "kind_of_order_is_decided_in_this_method": false, "net_moment_μB_per_formula_unit": 4.0, "magnetisation_T": 0.14, "site_moments_μB": {"Pu": 4.08, "Br": -0.04}, "with_spin_orbit": {"sizes_of_spin_moments_μB": {"Pu": 3.86}, "net_spin_moment_μB_per_formula_unit": 3.86}, "without_it_on_the_same_k_points": {"sizes_of_spin_moments_μB": {"Pu": 4.08}, "net_spin_moment_μB_per_formula_unit": 4.0}, "list_of_orders": [{"order": "parallel spins", "energy_meV_per_magnetic_atom": 0}, {"order": "spins opposed in 2/3 of the Pu–Pu pairs at 7.14 Å and 2/3 at 8.51 Å", "energy_meV_per_magnetic_atom": 0.2}, {"order": "spins opposed in none of the Pu–Pu pairs at 7.14 Å and half at 8.51 Å", "energy_meV_per_magnetic_atom": 0.2}, {"order": "spins opposed in 2/3 of the Pu–Pu pairs at 7.14 Å and half at 8.51 Å", "energy_meV_per_magnetic_atom": 0.4}]}, "ground_state": {"method": "r²SCAN+U", "program": "dft", "energy_above_hull_meV_per_atom": 30}, "notes_on_the_results": {"notes": ["By their coarse meshes of k-points, the list's energies can be several meV off.", "The magnetic order is undecided, since the lowest states are too close to rank with confidence. One of them has opposed spins and no net moment, and the values are for another. The spins lie 7.1 Å or more apart and hardly couple, so they would be paramagnetic at all but the lowest temperatures.", "This is the lowest state found from six collinear starts. The list's distances and energies, per Pu, are from rougher runs with fewer k-points, on the structure relaxed from parallel spins. With the full k-points, and relaxed only where that promised a gain, the best other state lies 0.2 meV per Pu higher. The list leaves out further states, from +0.5 up.", "The electrons with a U may settle in several states, and this is the lowest that a search found in this cell."]}}